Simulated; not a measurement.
{"subject": "Diffusion of In along the coincidence interface of Mo(001) with TiN(001)", "series": ["Solutes and the host's own atoms diffusing along the coincidence interface of Mo(001) with TiN(001), in which the moving element changes", "Diffusion of In along interfaces of Mo (bcc), in which the liner or cap changes"], "method": "Plane-wave PAW r²SCAN, at a cutoff of 510 eV, with no spin–orbit coupling, zero-point energy, tunnelling or entropy. The periodic cell has 146 sites and one defect, 8.9 Å from its images. Its size is fixed, as are the atoms at its second interface, 15.0 Å away through the Mo and 8.6 Å on the other side. The perfect crystal's cell has 128 sites, and meshes that are about as dense. A learned potential proposed the defect's forms and the hops between them, some of several atoms at once, from 4.5 Å into the Mo, where heights are negative, to 1.0 Å beyond the interface. The guest wasn't tried on the sites of the TiN or inside that, where it may lie lower. An optimiser of ours then relaxed on r²SCAN's forces the forms that might be lowest, and the forms and saddles of the lowest routes, aiming at 0.03 eV/Å, on 5 k-points and with a Gaussian smearing of 0.25 eV. Those runs had no spin. It passed by those of the host's hops that the potential, corrected by the case's DFT results, put about 0.3 eV or more under their route's top. For some lesser hop it found only a path that stays under the route's top, and no saddle. Hops in which atoms pass from site to site in a ring round the cell were left out. Each relaxed hop was traced from end to end, in steps that move no atom by more than about 1 Å, so a short one may have no points but its ends and its top. No frequencies were calculated. Each energy is a single point on 33 k-points, with a search for lower electronic states, extrapolated from a smearing of 0.15 eV. There the program solves a few k-points and interpolates to the rest, and the search's trials take a coarser mesh. The other methods are such single points on r²SCAN's deciding structures, on 33 k-points, scaled to their own volume of Mo: PBEsol (480 eV, lengths × 0.9932) and RPBE (480 eV, lengths × 1.008). Lengths, charges and moments are r²SCAN's. A route is a chain of hops that carries In on without end, at least partly along the named direction, and its migration barrier is its highest point over that defect's lowest form. A guest and its vacancy or extra atom travel together, within about half the cell's width, so routes on which they part are left out. Each activation energy counts from the lowest state in its own cell, so where the interface binds the mover it can have a higher one than the crystal and still carry more. An activation energy adds the cost of forming that defect from the lowest state of In in the same cell, with the host's atoms taken from or given to the perfect crystal.", "known_errors": "In random cases without a gap, a second search, twice as hard and on another potential, changed the easiest direction's value by 0.03 eV on average (2% of the mean value), and by over 0.1 eV in 4 of 32, and the other direction's by 0.02 eV on average (1% of the mean value), and by over 0.1 eV in 3 of 32. In tests, mostly of metals' grain boundaries, a new search in a cell of about twice the area changed the easiest direction's value by 0.15 eV on average (8% of the mean value), and by over 0.1 eV in 7 of 12, and the other direction's by 0.13 eV on average (6% of the mean value), and by over 0.1 eV in 3 of 11. One ordered boundary or interface at 0 K isn't a real one, which is more disordered and has many routes.", "lab_check": "This sort missed its lab check, of activation energies along wires' interfaces. Differences between liners or caps were off by 0.39 eV, or 128% of their measured size. Real liners and caps are often amorphous, and ours are crystals.", "clean_interface": {"method": "r²SCAN", "surface_cells_of_wire_and_partner": [8, 9], "angle_between_their_shortest_lattice_vectors_deg": 45.0, "wire_strain_percent": 0, "partner_principal_strains_percent": [-0.7, -0.7], "wire_thickness_A": 15.0, "partner_thickness_A": 8.7, "wire_atoms_in_a_full_layer": 8, "wire_atoms_added_at_the_interface": 2, "wires_outer_layers": [{"atoms": 10, "spacing_from_the_partners_first_layer_A": 2.23}], "pairs_across_the_interface": {"Mo-N": {"shortest_A": 2.03, "within_2.7_A": {"pairs_per_nm2": 11.3, "mean_A": 2.19}}, "Mo-Ti": {"shortest_A": 2.56, "within_3.77_A": {"pairs_per_nm2": 46.6, "mean_A": 3.04}}}, "work_of_separation_J_m2": 2.38, "parted_face": "The faces keep the interface's own arrangement or number of atoms, so they aren't both perfect.", "work_of_adhesion_against_a_perfect_face_J_m2": 2.26, "work_of_parting_one_layer_within_the_wire_J_m2": 4.89, "found_by": "learned potentials' searches over translations and the number of the wire's atoms, with the lowest forms relaxed in r²SCAN. The orientation and termination were chosen, and the interface was kept sharp."}, "in_the_perfect_crystal": [{"defect": "In on a site", "searched": {"PET-MAD": {"starts": 5, "forms": 1}, "r²SCAN": {"forms": 1}}, "forms": [{"form": "A", "In": {"neighbours_A": {"Mo": [2.8, 2.8, 2.81, 2.81, 2.81, 2.81, 2.81, 2.81, 3.13, 3.13, 3.13, 3.13, 3.13, 3.13]}, "next_atom_beyond_those_A": 4.47, "Voronoi_volume_A3": 16.6, "from_the_nearest_Mo_site_A": 0.0, "Bader_charge_e": -0.07}, "over_the_lowest_form_eV": {"r²SCAN": 0.0}}], "lowest_form_over_the_lowest_state_of_In_here_eV": {"r²SCAN": 0.0, "PBEsol": 0.0, "RPBE": 0.0}}, {"defect": "In in place of Mo, with one Mo vacancy", "searched": {"PET-MAD": {"starts": 25, "forms": 6, "paths": 13}, "r²SCAN": {"forms": 2, "paths": 2}}, "forms": [{"form": "A", "In": {"neighbours_A": {"Mo": [2.76, 2.76, 2.76, 2.87, 2.87, 2.87, 2.99, 3.0, 3.0, 3.02, 3.29, 3.29, 3.29]}, "next_atom_beyond_those_A": 4.21, "Voronoi_volume_A3": 18.7, "from_the_nearest_Mo_site_A": 0.28, "Bader_charge_e": -0.05}, "emptiest_Mo_site_before_it_was_emptied": {"neighbours_A": {"Mo": [2.73, 2.73, 2.73, 2.73, 2.73, 2.73, 2.73, 2.73, 3.15, 3.15, 3.15, 3.15, 3.15, 3.15]}, "next_atom_beyond_those_A": 4.46, "Voronoi_volume_A3": 15.6}, "nearest_atom_to_that_site_now_A": 2.45, "In_to_that_A": 2.45, "over_the_lowest_form_eV": {"r²SCAN": 0.0}}, {"form": "B", "In": {"neighbours_A": {"Mo": [2.8, 2.81, 2.81, 2.81, 2.81, 2.81, 2.82, 2.82, 3.12, 3.12, 3.12, 3.12, 3.15, 3.15]}, "next_atom_beyond_those_A": 4.45, "Voronoi_volume_A3": 16.6, "from_the_nearest_Mo_site_A": 0.02, "Bader_charge_e": -0.06}, "emptiest_Mo_site_before_it_was_emptied": {"neighbours_A": {"Mo": [2.73, 2.73, 2.73, 2.73, 2.73, 2.73, 2.73, 2.73, 3.15, 3.15, 3.15, 3.15, 3.15, 3.15]}, "next_atom_beyond_those_A": 4.46, "Voronoi_volume_A3": 15.6}, "nearest_atom_to_that_site_now_A": 2.68, "In_to_that_A": 4.44, "over_the_lowest_form_eV": {"r²SCAN": 0.57}}], "lowest_form_over_the_lowest_state_of_In_here_eV": {"r²SCAN": 2.49, "PBEsol": 2.42, "RPBE": 2.21}, "main_hops": [{"hop": 1, "between_forms": ["A", "A"], "atoms_that_move_A": [["In", 2.17]], "In_at_the_top": {"neighbours_A": {"Mo": [2.73, 2.73, 2.73, 2.73, 2.73, 2.73]}, "next_atom_beyond_those_A": 3.4, "Voronoi_volume_A3": 20.2, "Bader_charge_e": 0.03}, "top_over_its_two_ends_eV": {"r²SCAN": [0.55, 0.55]}, "top_over_the_lowest_form_eV": {"r²SCAN": 0.55}}, {"hop": 2, "between_forms": ["A", "B"], "atoms_that_move_A": [["Mo", 2.67]], "Mo_at_the_top": {"neighbours_A": {"Mo": [2.64, 2.66, 2.66, 2.7, 2.7, 2.76, 3.2, 3.2], "In": [3.07]}, "next_atom_beyond_those_A": 3.59, "Voronoi_volume_A3": 19.1, "Bader_charge_e": 0.11}, "top_over_its_two_ends_eV": {"r²SCAN": [1.62, 1.05]}, "top_over_the_lowest_form_eV": {"r²SCAN": 1.62}}], "lowest_route_in_any_direction": {"hops_in_a_repeat": 7, "repeat_A": 2.74, "highest_hop": 2, "migration_barrier_eV": {"r²SCAN": 1.62, "PBEsol": 1.53, "RPBE": 1.46}}}, {"defect": "In as an interstitial, or on a site beside an interstitial Mo atom", "not_calculated": "The learned potential put this defect's forms, and any routes that it found, over 1 eV above another's."}], "at_the_interface": [{"defect": "In on a site", "searched": {"PET-MAD": {"starts": 29, "forms": 13}, "r²SCAN": {"forms": 1}}, "forms": [{"form": "A", "In": {"height_A": -1.59, "neighbours_A": {"Mo": [2.76, 2.76, 2.76, 2.76, 2.87, 2.88, 2.88, 2.88, 2.94], "Ti": [2.76], "N": [3.34, 3.34, 3.35, 3.36]}, "next_atom_beyond_those_A": 3.99, "Voronoi_volume_A3": 17.3, "from_the_nearest_Mo_site_A": 0.23, "Bader_charge_e": -0.39}, "over_the_lowest_form_eV": {"r²SCAN": 0.0}}], "lowest_form_over_the_lowest_state_of_In_here_eV": {"r²SCAN": 0.0, "PBEsol": 0.0, "RPBE": 0.0}}, {"defect": "In in place of Mo, with one Mo vacancy", "searched": {"PET-MAD": {"starts": 197, "forms": 182, "paths": 271}, "r²SCAN": {"forms": 26, "paths": 24, "further_tops_looked_at": 9}}, "forms": [{"form": "A", "In": {"height_A": -1.29, "neighbours_A": {"Mo": [2.81, 2.81, 2.83, 2.83, 3.08, 3.08, 3.08, 3.08, 3.21], "Ti": [2.87, 2.87], "N": [2.95, 2.95]}, "next_atom_beyond_those_A": 3.98, "Voronoi_volume_A3": 18.2, "from_the_nearest_Mo_site_A": 1.38, "Bader_charge_e": -0.24}, "emptiest_Mo_site_before_it_was_emptied": {"height_A": -0.82, "neighbours_A": {"N": [2.04]}, "next_atom_beyond_those_A": 2.52, "Voronoi_volume_A3": 15.1}, "nearest_atom_to_that_site_now_A": 1.39, "In_to_that_A": 1.39, "over_the_lowest_form_eV": {"r²SCAN": 0.0}}, {"form": "B", "In": {"height_A": -1.53, "neighbours_A": {"Ti": [2.71], "Mo": [2.72, 2.72, 2.74, 2.76, 2.91, 2.92, 2.94, 2.94, 2.98], "N": [3.27, 3.28, 3.3, 3.3]}, "next_atom_beyond_those_A": 3.9, "Voronoi_volume_A3": 17.4, "from_the_nearest_Mo_site_A": 0.3, "Bader_charge_e": -0.28}, "emptiest_Mo_site_before_it_was_emptied": {"height_A": -0.82, "neighbours_A": {"N": [2.04]}, "next_atom_beyond_those_A": 2.52, "Voronoi_volume_A3": 15.1}, "nearest_atom_to_that_site_now_A": 1.6, "In_to_that_A": 4.69, "host_atoms_well_off_their_sites": 1, "over_the_lowest_form_eV": {"r²SCAN": 0.02}}, {"form": "C", "In": {"height_A": -1.3, "neighbours_A": {"Mo": [2.81, 2.81, 2.83, 2.83, 3.08, 3.08, 3.08, 3.08, 3.2], "Ti": [2.87, 2.87], "N": [2.95, 2.95]}, "next_atom_beyond_those_A": 3.99, "Voronoi_volume_A3": 18.1, "from_the_nearest_Mo_site_A": 1.38, "Bader_charge_e": -0.24}, "emptiest_Mo_site_before_it_was_emptied": {"height_A": -0.82, "neighbours_A": {"N": [2.03]}, "next_atom_beyond_those_A": 2.51, "Voronoi_volume_A3": 15.1}, "nearest_atom_to_that_site_now_A": 1.39, "In_to_that_A": 1.39, "over_the_lowest_form_eV": {"r²SCAN": 0.04}}, {"form": "D", "In": {"height_A": -1.34, "neighbours_A": {"Mo": [2.72, 2.76, 2.78, 2.87, 2.96, 3.1, 3.11, 3.18, 3.19], "N": [2.77, 3.26], "Ti": [2.77, 3.23]}, "next_atom_beyond_those_A": 3.59, "Voronoi_volume_A3": 18.2, "from_the_nearest_Mo_site_A": 0.51, "Bader_charge_e": -0.15}, "emptiest_Mo_site_before_it_was_emptied": {"height_A": -0.82, "neighbours_A": {"N": [2.04]}, "next_atom_beyond_those_A": 2.52, "Voronoi_volume_A3": 15.1}, "nearest_atom_to_that_site_now_A": 1.64, "In_to_that_A": 2.2, "host_atoms_well_off_their_sites": 1, "over_the_lowest_form_eV": {"r²SCAN": 0.51}}, {"form": "E", "In": {"height_A": -1.01, "neighbours_A": {"N": [2.32], "Mo": [2.56, 2.68, 2.84, 2.84], "Ti": [2.9, 2.9]}, "next_atom_beyond_those_A": 3.14, "Voronoi_volume_A3": 17.4, "from_the_nearest_Mo_site_A": 0.2, "Bader_charge_e": -0.12}, "emptiest_Mo_site_before_it_was_emptied": {"height_A": -1.83, "neighbours_A": {"Ti": [2.56], "Mo": [2.6, 2.61, 2.61, 2.61, 2.74, 2.86, 2.86, 2.86, 2.86]}, "next_atom_beyond_those_A": 3.54, "Voronoi_volume_A3": 15.3}, "nearest_atom_to_that_site_now_A": 2.48, "In_to_that_A": 4.69, "over_the_lowest_form_eV": {"r²SCAN": 1.37}}], "lowest_form_over_the_lowest_state_of_In_here_eV": {"r²SCAN": 0.6, "PBEsol": 0.69, "RPBE": 0.38}, "main_hops": [{"hop": 1, "between_forms": ["D", "E"], "atoms_that_move_A": [["Mo", 2.49], ["In", 2.2], ["Mo", 1.39]], "In_at_the_top": {"height_A": -0.98, "neighbours_A": {"N": [2.27], "Mo": [2.57, 2.77, 2.88, 2.98], "Ti": [2.86, 2.92]}, "next_atom_beyond_those_A": 3.11, "Voronoi_volume_A3": 18.9, "Bader_charge_e": -0.03}, "top_over_its_two_ends_eV": {"r²SCAN": [1.8, 0.94]}, "top_over_the_lowest_form_eV": {"r²SCAN": 2.31}}], "lowest_route_along_[010]": {"hops_in_a_repeat": 15, "repeat_A": {"[010]": 6.3, "[-100]": 6.3}, "highest_hop": 1, "migration_barrier_eV": {"r²SCAN": 2.31, "PBEsol": 2.19, "RPBE": 2.23}}, "lowest_route_along_[-100]": {"hops_in_a_repeat": 15, "repeat_A": {"[010]": 6.3, "[-100]": 6.3}, "highest_hop": 1, "migration_barrier_eV": {"r²SCAN": 2.31, "PBEsol": 2.19, "RPBE": 2.23}}}, {"defect": "In as an interstitial, or on a site beside an interstitial Mo atom", "searched": {"PET-MAD": {"starts": 253, "forms": 189, "paths": 984}, "r²SCAN": {"forms": 40, "paths": 16, "further_tops_looked_at": 19}}, "forms": [{"form": "A", "In": {"height_A": -1.36, "neighbours_A": {"N": [2.75], "Mo": [2.76, 2.81, 2.83, 2.84, 2.88, 2.88, 3.0, 3.2, 3.32], "Ti": [2.84, 3.34, 3.39]}, "next_atom_beyond_those_A": 3.58, "Voronoi_volume_A3": 18.2, "from_the_nearest_Mo_site_A": 0.21, "Bader_charge_e": -0.08}, "Mo_atom_farthest_off_a_site": {"height_A": -2.39, "neighbours_A": {"Mo": [2.47, 2.54, 2.54, 2.6, 2.69, 2.76, 2.79, 2.95, 3.11]}, "next_atom_beyond_those_A": 3.22, "Voronoi_volume_A3": 15.8, "from_the_nearest_Mo_site_A": 1.59}, "In_to_that_A": 5.76, "host_atoms_well_off_their_sites": 3, "over_the_lowest_form_eV": {"r²SCAN": 0.0}}, {"form": "B", "In": {"height_A": -1.42, "neighbours_A": {"Mo": [2.74, 2.74, 2.79, 2.79, 2.86, 2.9, 2.91, 3.08, 3.21], "Ti": [2.83], "N": [2.83]}, "next_atom_beyond_those_A": 3.44, "Voronoi_volume_A3": 17.7, "from_the_nearest_Mo_site_A": 0.35, "Bader_charge_e": -0.14}, "Mo_atom_farthest_off_a_site": {"height_A": -2.0, "neighbours_A": {"Mo": [2.39, 2.45, 2.45, 2.63, 2.63, 2.69, 2.8, 2.91, 2.92], "Ti": [3.08]}, "next_atom_beyond_those_A": 3.65, "Voronoi_volume_A3": 14.2, "from_the_nearest_Mo_site_A": 1.39}, "In_to_that_A": 5.65, "host_atoms_well_off_their_sites": 2, "over_the_lowest_form_eV": {"r²SCAN": 0.08}}, {"form": "C", "In": {"height_A": -1.38, "neighbours_A": {"Mo": [2.74, 2.79, 2.8, 2.81, 2.92, 2.95, 3.07, 3.28, 3.44], "N": [2.79], "Ti": [2.86, 3.35, 3.45]}, "next_atom_beyond_those_A": 3.47, "Voronoi_volume_A3": 18.4, "from_the_nearest_Mo_site_A": 0.21, "Bader_charge_e": -0.09}, "Mo_atom_farthest_off_a_site": {"height_A": -1.95, "neighbours_A": {"Mo": [2.38, 2.43, 2.45, 2.55, 2.57, 2.74, 2.83, 2.85, 2.94], "Ti": [3.05]}, "next_atom_beyond_those_A": 3.73, "Voronoi_volume_A3": 13.9, "from_the_nearest_Mo_site_A": 1.37}, "In_to_that_A": 4.27, "host_atoms_well_off_their_sites": 2, "over_the_lowest_form_eV": {"r²SCAN": 0.17}}, {"form": "D", "In": {"height_A": -1.55, "neighbours_A": {"Mo": [2.61, 2.65, 2.76, 2.86, 2.93, 2.97, 3.06, 3.08, 3.09], "Ti": [2.89], "N": [3.27]}, "next_atom_beyond_those_A": 3.36, "Voronoi_volume_A3": 18.5, "from_the_nearest_Mo_site_A": 0.46, "Bader_charge_e": -0.26}, "Mo_atom_farthest_off_a_site": {"height_A": -0.64, "neighbours_A": {"N": [2.04], "Mo": [2.32, 2.63, 2.68], "Ti": [2.48], "In": [2.61]}, "next_atom_beyond_those_A": 2.88, "Voronoi_volume_A3": 14.4, "from_the_nearest_Mo_site_A": 1.24}, "In_to_that_A": 2.61, "host_atoms_well_off_their_sites": 2, "over_the_lowest_form_eV": {"r²SCAN": 0.62}}, {"form": "E", "In": {"height_A": -1.39, "neighbours_A": {"N": [2.73], "Mo": [2.81, 2.85, 2.86, 2.93, 2.94, 2.96, 2.97, 3.03, 3.16, 3.33], "Ti": [2.94, 3.34, 3.38]}, "next_atom_beyond_those_A": 3.55, "Voronoi_volume_A3": 18.3, "from_the_nearest_Mo_site_A": 0.22, "Bader_charge_e": 0.07}, "Mo_atom_farthest_off_a_site": {"height_A": -1.85, "neighbours_A": {"Mo": [2.39, 2.41, 2.52, 2.62, 2.72, 2.76, 2.88, 2.93], "In": [2.94], "Ti": [3.07]}, "next_atom_beyond_those_A": 3.46, "Voronoi_volume_A3": 14.9, "from_the_nearest_Mo_site_A": 1.7}, "In_to_that_A": 2.94, "host_atoms_well_off_their_sites": 2, "over_the_lowest_form_eV": {"r²SCAN": 0.96}}, {"form": "F", "In": {"height_A": -0.82, "neighbours_A": {"N": [2.18], "Mo": [2.56, 2.65, 2.81, 2.82], "Ti": [2.78, 2.95, 2.96]}, "next_atom_beyond_those_A": 3.01, "Voronoi_volume_A3": 15.9, "from_the_nearest_Mo_site_A": 1.0, "Bader_charge_e": -0.02}, "Mo_atom_farthest_off_a_site": {"height_A": -2.05, "neighbours_A": {"Mo": [2.39, 2.4, 2.55, 2.64, 2.64, 2.79], "In": [2.56]}, "next_atom_beyond_those_A": 3.07, "Voronoi_volume_A3": 14.4, "from_the_nearest_Mo_site_A": 1.57}, "In_to_that_A": 2.56, "host_atoms_well_off_their_sites": 1, "over_the_lowest_form_eV": {"r²SCAN": 1.27}}], "lowest_form_over_the_lowest_state_of_In_here_eV": {"r²SCAN": 2.33, "PBEsol": 2.19, "RPBE": 2.01}, "main_hops": [{"hop": 1, "between_forms": ["D", "F"], "atoms_that_move_A": [["Mo", 2.06], ["In", 1.72], ["Mo", 1.03], ["Mo", 1.02], ["Mo", 0.83]], "In_at_the_top": {"height_A": -0.85, "neighbours_A": {"N": [2.25], "Mo": [2.57, 2.63, 2.75, 2.8], "Ti": [2.71, 2.94]}, "next_atom_beyond_those_A": 3.04, "Voronoi_volume_A3": 16.6, "Bader_charge_e": -0.03}, "top_over_its_two_ends_eV": {"r²SCAN": [1.2, 0.55]}, "top_over_the_lowest_form_eV": {"r²SCAN": 1.82}}, {"hop": 2, "between_forms": ["C", "E"], "atoms_that_move_A": [["Mo", 2.52], ["Mo", 1.69]], "Mo_at_the_top": {"height_A": -1.21, "neighbours_A": {"Mo": [2.43, 2.46, 2.59, 2.61, 2.92, 2.94], "Ti": [2.6], "N": [2.67]}, "next_atom_beyond_those_A": 3.11, "Voronoi_volume_A3": 15.7, "Bader_charge_e": -0.13}, "top_over_its_two_ends_eV": {"r²SCAN": [1.91, 1.12]}, "top_over_the_lowest_form_eV": {"r²SCAN": 2.08}}], "lowest_route_along_[010]": {"hops_in_a_repeat": 23, "repeat_A": {"[010]": 6.3, "[-100]": 6.3}, "highest_hop": 2, "migration_barrier_eV": {"r²SCAN": 2.08, "PBEsol": 2.14, "RPBE": 2.0}}, "lowest_route_along_[-100]": {"hops_in_a_repeat": 23, "repeat_A": {"[010]": 6.3, "[-100]": 6.3}, "highest_hop": 2, "migration_barrier_eV": {"r²SCAN": 2.08, "PBEsol": 2.14, "RPBE": 2.0}}}], "result": {"in the perfect crystal": {"carried_in_r²SCAN_by": "In in place of Mo, with one Mo vacancy", "activation_energy_eV": {"r²SCAN": 4.1, "PBEsol": 3.95, "RPBE": 3.67}}, "along [010]": {"carried_in_r²SCAN_by": "In in place of Mo, with one Mo vacancy", "activation_energy_eV": {"r²SCAN": 2.91, "PBEsol": 2.88, "RPBE": 2.61}}, "along [-100]": {"carried_in_r²SCAN_by": "In in place of Mo, with one Mo vacancy", "activation_energy_eV": {"r²SCAN": 2.91, "PBEsol": 2.88, "RPBE": 2.61}}, "segregation_energy_eV_negative_if_bound": {"r²SCAN": -1.37, "PBEsol": -1.37, "RPBE": -1.26}, "easiest_top_over_the_lowest_state_in_the_perfect_crystal_eV": {"r²SCAN": 1.54, "PBEsol": 1.51, "RPBE": 1.36}, "easiest_direction_less_the_perfect_crystal_eV": {"r²SCAN": -1.2, "PBEsol": -1.07, "RPBE": -1.05}, "agreement": "The methods agree on the sign. In r²SCAN, PBEsol and RPBE the activation energy is lower along the interface. They span 0.15 eV, or 12% of the largest.", "with_the_segregation_energy_counted": {"about": "That difference plus the segregation energy is the change in the activation energy of the flux of In, while it's dilute and in equilibrium with the perfect crystal. A strongly bound one soon fills its sites, and then gains less.", "easiest_direction_less_the_perfect_crystal_eV": {"r²SCAN": -2.57, "PBEsol": -2.44, "RPBE": -2.31}, "agreement": "The methods agree on the sign. In r²SCAN, PBEsol and RPBE that flux has a lower activation energy along the interface. They span 0.26 eV, or 10% of the largest."}, "log10_rates": {"about": "The common logarithm of (kT/h) exp(−E/kT), per second, with that activation energy as E. The prefactor is assumed, and entropies and correlation are left out, so it may be off by a few powers of ten.", "at_100_C": {"easiest direction": {"r²SCAN": -26.4, "PBEsol": -26.0, "RPBE": -22.4, "spread": 4.0}, "perfect crystal": {"r²SCAN": -42.5, "PBEsol": -40.5, "RPBE": -36.7, "spread": 5.8}}, "at_400_C": {"easiest direction": {"r²SCAN": -8.6, "PBEsol": -8.4, "RPBE": -6.4, "spread": 2.2}, "perfect crystal": {"r²SCAN": -17.5, "PBEsol": -16.4, "RPBE": -14.3, "spread": 3.2}}}}, "structures": {"of": "In in place of Mo, with one Mo vacancy, at the interface, relaxed in r²SCAN", "cell_A": [[6.3013, 6.3013, 0.0], [-6.3013, 6.3013, 0.0], [-0.3913, -0.3913, 23.6406]], "interface_at_z_A": 11.82, "symbols": "Ti N Ti N Ti N Ti N Ti N Ti N Ti N Ti N Ti N Mo Mo Mo Mo Mo Mo Mo Mo Ti N Ti N Ti N Ti N Ti N Ti N Ti N Ti N Ti N Ti N Ti N Ti N Ti N Ti N Ti N Ti N Ti N Ti N Ti N Ti N Ti N Ti N Ti N Ti N Ti N Ti N Ti N Mo Mo Mo Mo Mo Mo Mo Mo Mo Mo Mo Mo Mo Mo Mo Mo Mo Mo Mo Mo Mo Mo Mo Mo Mo Mo Mo Mo Mo Mo Mo Mo Mo Mo Mo Mo Mo Mo Mo Mo Mo Mo Mo Mo Mo Mo Mo Mo Mo Mo Mo Mo Mo Mo Mo Mo Mo Mo Mo Mo Mo Mo Mo Mo In", "lowest_form_A": [[6.43, -4.07, 19.22], [6.33, -6.25, 19.46], [2.11, 0.07, 19.35], [2.19, -2.01, 19.34], [4.27, -2.09, 19.35], [4.25, -4.17, 19.46], [10.57, 0.07, 19.35], [10.54, -2.02, 19.36], [6.41, 4.2, 19.25], [6.34, 2.15, 19.35], [8.4, 2.21, 19.25], [8.48, 0.04, 19.36], [8.42, -2.08, 19.26], [2.19, 2.15, 19.35], [4.27, 2.18, 19.27], [4.27, 0.07, 19.15], [6.38, 0.07, 19.27], [6.35, -2.0, 19.35], [5.86, 5.15, 21.56], [5.78, -4.72, 21.58], [9.35, 1.66, 21.56], [2.71, -1.48, 21.5], [2.71, 1.81, 21.5], [9.28, -1.22, 21.51], [6.01, -1.49, 21.5], [6.02, 1.83, 21.51], [6.35, 2.16, 12.81], [6.39, 0.02, 12.79], [8.47, 0.05, 12.99], [8.45, -2.05, 13.07], [4.25, 4.27, 12.99], [4.22, 2.19, 12.79], [4.34, 0.14, 12.92], [4.26, -2.05, 13.0], [6.41, -2.07, 12.97], [6.35, -4.14, 12.87], [8.43, -4.09, 12.98], [2.15, 0.06, 13.0], [2.07, -2.13, 12.93], [8.49, 2.12, 12.81], [4.28, -4.2, 12.97], [10.57, 0.07, 13.07], [6.3, -6.21, 12.97], [6.32, 4.3, 12.81], [6.36, 0.07, 15.02], [6.35, -2.04, 15.06], [8.46, -2.04, 15.1], [2.16, 2.16, 15.06], [4.26, 2.16, 15.02], [4.26, 0.07, 15.01], [4.25, -2.04, 15.01], [4.25, -4.14, 15.08], [6.36, -4.14, 15.11], [0.06, 0.05, 15.08], [2.16, 0.05, 15.01], [2.15, -2.05, 15.04], [8.45, 2.16, 15.05], [8.45, 0.06, 15.06], [10.55, 0.05, 15.1], [10.56, -2.04, 15.06], [6.36, 4.25, 15.05], [6.36, 2.16, 14.98], [6.33, -2.02, 17.19], [6.36, -4.14, 17.19], [2.18, 2.13, 17.19], [2.15, 0.06, 17.2], [4.25, 0.05, 17.18], [4.25, -2.05, 17.2], [4.25, -4.16, 17.24], [10.56, 0.07, 17.25], [6.34, -6.24, 17.24], [6.36, 4.26, 17.17], [2.18, -2.02, 17.18], [8.46, 2.16, 17.17], [8.48, 0.06, 17.2], [8.46, -2.04, 17.21], [10.56, -2.01, 17.2], [4.26, 2.17, 17.17], [6.35, 2.15, 17.17], [6.36, 0.06, 17.17], [1.26, 0.2, 23.03], [7.54, -2.96, 23.0], [4.39, -2.93, 23.03], [4.39, 0.19, 22.96], [4.39, 3.33, 22.99], [10.68, 0.19, 23.18], [7.52, 0.2, 22.99], [7.53, 3.34, 23.02], [3.22, 2.16, 0.98], [9.5, -1.0, 0.99], [6.36, -0.98, 0.98], [6.35, 2.15, 0.98], [6.37, 5.3, 1.0], [6.37, -4.13, 1.0], [9.49, 2.17, 1.0], [3.22, -0.98, 0.99], [4.78, 3.73, 2.53], [11.08, 0.58, 2.6], [7.93, 0.58, 2.53], [7.93, 3.74, 2.56], [1.64, 0.58, 2.54], [7.94, -2.56, 2.54], [4.78, -2.56, 2.54], [4.78, 0.58, 2.53], [9.51, 2.16, 4.14], [3.21, -0.99, 4.16], [6.36, 5.31, 4.14], [6.36, -4.14, 4.14], [6.36, -0.98, 4.14], [6.36, 2.16, 4.14], [3.21, 2.16, 4.14], [9.51, -0.99, 4.15], [4.78, -2.56, 5.69], [4.78, 0.58, 5.74], [1.64, 0.58, 5.69], [7.94, -2.56, 5.7], [7.94, 0.59, 5.69], [7.94, 3.74, 5.75], [4.78, 3.74, 5.69], [11.08, 0.58, 5.72], [6.38, -0.98, 7.29], [6.36, 2.16, 7.25], [3.22, 2.18, 7.29], [9.51, -0.99, 7.32], [9.5, 2.15, 7.29], [3.21, -0.99, 7.35], [6.35, 5.31, 7.29], [6.36, -4.14, 7.25], [7.93, 0.59, 8.79], [8.02, 3.82, 9.0], [4.8, 3.73, 8.79], [11.13, 0.63, 8.88], [4.9, -2.67, 8.74], [4.71, 0.51, 9.01], [1.53, 0.7, 8.74], [7.9, -2.6, 8.88], [9.31, 2.08, 10.5], [2.27, -0.06, 11.01], [6.28, 5.11, 10.5], [6.36, -4.14, 10.58], [6.44, -0.78, 10.51], [6.38, 2.17, 10.1], [3.42, 2.24, 10.51], [4.14, -1.93, 11.0], [9.51, -0.99, 10.53]], "top_of_the_easiest_route_A": [[6.43, -4.07, 19.22], [6.33, -6.25, 19.46], [2.11, 0.07, 19.35], [2.19, -2.01, 19.34], [4.27, -2.09, 19.35], [4.25, -4.17, 19.46], [10.57, 0.07, 19.35], [10.54, -2.02, 19.36], [6.41, 4.2, 19.25], [6.34, 2.15, 19.35], [8.4, 2.21, 19.25], [8.48, 0.04, 19.36], [8.42, -2.08, 19.26], [2.19, 2.15, 19.35], [4.27, 2.18, 19.27], [4.27, 0.07, 19.15], [6.38, 0.07, 19.27], [6.35, -2.0, 19.35], [5.86, 5.15, 21.56], [5.78, -4.72, 21.58], [9.35, 1.66, 21.56], [2.71, -1.48, 21.5], [2.71, 1.81, 21.5], [9.28, -1.22, 21.51], [6.01, -1.49, 21.5], [6.02, 1.83, 21.51], [6.35, 2.28, 12.9], [6.36, 0.18, 12.81], [8.4, 0.15, 13.0], [8.41, -1.99, 13.09], [4.21, 4.26, 12.99], [4.2, 2.23, 12.82], [4.32, 0.18, 12.95], [4.28, -1.98, 12.97], [6.35, -1.98, 13.0], [6.36, -4.08, 12.86], [8.4, -4.07, 12.97], [2.15, 0.1, 13.02], [2.15, -2.06, 12.98], [8.51, 2.22, 12.86], [4.33, -4.08, 12.95], [10.56, 0.1, 13.05], [6.35, -6.16, 12.97], [6.35, 4.33, 12.84], [6.36, 0.14, 15.02], [6.35, -1.99, 15.06], [8.45, -1.98, 15.11], [2.15, 2.2, 15.07], [4.25, 2.21, 15.03], [4.26, 0.11, 15.03], [4.26, -1.99, 15.03], [4.26, -4.1, 15.08], [6.35, -4.11, 15.1], [0.05, 0.1, 15.08], [2.15, 0.1, 15.04], [2.16, -2.0, 15.06], [8.46, 2.2, 15.05], [8.46, 0.11, 15.08], [10.56, 0.1, 15.06], [10.55, -2.0, 15.07], [6.35, 4.3, 15.05], [6.35, 2.21, 15.02], [6.33, -2.0, 17.18], [6.36, -4.12, 17.19], [2.17, 2.16, 17.2], [2.14, 0.08, 17.2], [4.24, 0.07, 17.19], [4.26, -2.03, 17.2], [4.25, -4.14, 17.25], [10.56, 0.09, 17.23], [6.34, -6.23, 17.25], [6.36, 4.28, 17.18], [2.18, -2.0, 17.18], [8.46, 2.19, 17.18], [8.49, 0.09, 17.22], [8.46, -2.02, 17.2], [10.56, -1.99, 17.21], [4.26, 2.19, 17.17], [6.34, 2.17, 17.17], [6.36, 0.09, 17.17], [1.26, 0.16, 23.03], [7.54, -2.99, 22.99], [4.39, -2.97, 23.03], [4.39, 0.16, 22.95], [4.4, 3.29, 22.99], [10.68, 0.15, 23.18], [7.52, 0.16, 22.99], [7.54, 3.3, 23.0], [3.23, 2.09, 0.98], [9.5, -1.07, 0.98], [6.36, -1.04, 0.97], [6.36, 2.09, 0.98], [6.37, 5.23, 1.0], [6.37, -4.2, 1.0], [9.49, 2.1, 1.0], [3.21, -1.05, 0.99], [4.79, 3.64, 2.53], [11.09, 0.49, 2.58], [7.93, 0.49, 2.53], [7.94, 3.64, 2.55], [1.65, 0.49, 2.54], [7.94, -2.66, 2.51], [4.78, -2.65, 2.54], [4.79, 0.49, 2.52], [9.51, 2.04, 4.16], [3.21, -1.11, 4.15], [6.37, 5.17, 4.15], [6.37, -4.26, 4.12], [6.36, -1.1, 4.12], [6.37, 2.03, 4.17], [3.23, 2.04, 4.14], [9.52, -1.11, 4.14], [4.78, -2.7, 5.68], [4.8, 0.43, 5.72], [1.65, 0.42, 5.68], [7.95, -2.71, 5.62], [7.94, 0.44, 5.69], [7.94, 3.59, 5.74], [4.8, 3.59, 5.71], [11.08, 0.42, 5.69], [6.39, -1.17, 7.24], [6.38, 1.96, 7.38], [3.27, 1.98, 7.28], [9.54, -1.17, 7.26], [9.48, 2.0, 7.32], [3.22, -1.17, 7.33], [6.37, 5.08, 7.3], [6.36, -4.32, 7.18], [7.98, 0.33, 8.84], [7.95, 3.62, 8.96], [4.82, 3.56, 8.9], [11.2, 0.5, 8.73], [4.89, -2.86, 8.76], [4.73, 0.25, 8.95], [1.52, 0.51, 8.73], [7.93, -2.9, 8.58], [9.11, 2.1, 10.68], [2.3, -0.11, 11.0], [6.32, 4.77, 10.7], [6.34, -4.34, 10.54], [6.33, 0.98, 10.64], [3.61, 2.08, 10.6], [10.49, -0.04, 11.03], [4.16, -1.82, 10.89], [8.29, -1.72, 10.84]]}, "run_times": ["search for forms and paths on the learned potential PET-MAD, 37 runs (127 to 147 atoms): 2 to 2,597 s each on 8 vCPUs (AMD EPYC, Intel Xeon).", "search for forms and paths on the learned potential PET-MAD, 2 runs (145 to 147 atoms): 2,546 to 6,622 s each on 16 vCPUs (AMD EPYC).", "force constants on the learned potential PET-MAD, from which DFT's optimiser starts, 30 runs (145 to 147 atoms): 47 to 356 s each on 8 vCPUs (AMD EPYC, Intel Xeon).", "r²SCAN relaxations of forms, paths and saddles in the DFT code, 35 runs (145 to 147 atoms): 29 to 388 s each on one H100.", "r²SCAN single point, with a search for lower electronic states, in the DFT code, 20 runs (127 to 147 atoms): 35 to 60 s each on one H100.", "PBEsol stresses of the perfect crystal, for its lattice, in the DFT code (1 atoms): 5 s on 16 vCPUs (AMD EPYC).", "PBEsol single point, with a search for lower electronic states, in the DFT code, 9 runs (127 to 147 atoms): 25 to 31 s each on one H100.", "RPBE stresses of the perfect crystal, for its lattice, in the DFT code (1 atoms): 4 s on 16 vCPUs (AMD EPYC).", "RPBE single point, with a search for lower electronic states, in the DFT code, 9 runs (127 to 147 atoms): 21 to 30 s each on one H100.", "r²SCAN single point, with a search for lower electronic states, in the DFT code (146 atoms): 46 s on one H200.", "PBEsol single point, with a search for lower electronic states, in the DFT code (146 atoms): 37 s on one H200.", "RPBE single point, with a search for lower electronic states, in the DFT code (146 atoms): 33 s on one H200.", "r²SCAN relaxations of forms, paths and saddles in the DFT code, 5 runs (127 to 128 atoms): 420 to 1,410 s each on 8 vCPUs (AMD EPYC 9755).", "r²SCAN single point, with a search for lower electronic states, in the DFT code (128 atoms): 387 s on 16 vCPUs (AMD EPYC).", "PBEsol single point, with a search for lower electronic states, in the DFT code (128 atoms): 217 s on 16 vCPUs (AMD EPYC).", "RPBE single point, with a search for lower electronic states, in the DFT code (128 atoms): 160 s on 16 vCPUs (AMD EPYC)."]}